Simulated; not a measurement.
{"formula": "TiF", "space_group": "R-3m", "property": "one free layer's structure and bands, and the energy to peel it off the crystal", "method": {"name": "r²SCAN+U+rVV10 (U = 1.4 eV on Ti)", "program": "dft", "known_error": "Layers with moments or a Hubbard U are all but untested against measurement, and in our tests of r²SCAN+rVV10 on others its exfoliation energies lay within the wide scatter of measurements for three crystals and 35% under the one measurement for a fourth, and of gapless layers only graphene has been compared, whose work function it put 0.3 eV too low."}, "notes": ["The layer's gap and levels depend on the Hubbard U, and on the program: in our tests on three such layers, two programs' gaps differed by 0.03 to 0.5 eV.", "The layer's values leave out spin–orbit coupling.", "The free layer keeps the order of spins that it has within the crystal, and no other was tried.", "The shortest contact between the crystal's layers is F–F.", "The layer was relaxed with about 14 Å of vacuum between its images, keeping its symmetry, and wasn't tested for distortions or unstable vibrations. Its cell is converged to about 0.3% by its stress, with any steps made between relaxations in fixed cells.", "The space group and the ground state are the bulk crystal's, as are the sizes of the errors in the later notes, though their warnings about the method hold for the layer too.", "The remaining notes are on the crystal's structure and ground state.", "r²SCAN+U+rVV10 can choose the wrong magnetic order, or give one to a crystal that really has none.", "A U can give moments to a compound with one d electron that really has none, as it does the metal SrVO₃, and VO₂, whose ions really pair."], "caution": "Some of these results are doubtful; see the notes after them.", "values": {"exfoliation_energy_meV_per_Å2": 17.4, "exfoliation_energy_meV_per_atom": 33, "layer_band_gap_eV": 0.0, "layer_work_function_eV": 4.5, "layer_magnetic_order": "antiferromagnetic", "layer_thickness_between_outermost_nuclei_Å": 4.73, "layer_strain_when_freed_percent": {"least": -2.2, "greatest": 2.0}, "layer_spacing_in_the_crystal_Å": 6.98, "shortest_contact_between_layers_Å": 2.86}, "structure": {"free_layer": {"layer_group_in_its_standard_setting": "c2/m11", "cell": {"a": 3.006, "b": 3.006, "gamma": 122.02}, "columns": ["element", "x", "y", "height_Å", "moment_within_its_sphere_μB"], "atoms": [["Ti", 0.3368, 0.6632, -1.139, -0.83], ["Ti", 0.6632, 0.3368, 1.139, 0.83], ["F", 0.0108, 0.9892, -2.364, -0.02], ["F", 0.9892, 0.0108, 2.364, 0.02]], "relaxed_in": "r²SCAN+U+rVV10 (U = 1.4 eV on Ti)"}, "bulk_crystal": {"cell": {"a": 2.978, "c": 20.942}, "sites": [["Ti", "6c", 0, 0, 0.2207], ["F", "6c", 0, 0, 0.3878]], "relaxed_in": "r²SCAN+U+rVV10 (U = 1.4 eV on Ti)", "starting_structure": "a calculated one from the Alexandria database"}}, "ground_state": {"method": "r²SCAN+U+rVV10", "program": "dft", "energy_above_hull_meV_per_atom": 289, "magnetic_order": "antiferromagnetic"}, "notes_on_the_results": {"notes": ["Those differ slightly, which adds to the error of any difference between the runs, and can by itself fail a check.", "The layer's bands touch or nearly do, so in this method any gap is under 0.05 eV.", "Its electrons with a Hubbard U keep the orbitals that they fill in the crystal.", "The remaining notes are on the crystal's structure and ground state.", "The lowest calculated mixture of competing phases rests on the fitted energy of Ti, with which that metal's compounds are usually off by 0.1 eV for each of its atoms, and seldom by over 0.3. Alloys and other metal-rich compounds of Ti are left out in r²SCAN+U+rVV10, and one of them might lower the mixture.", "The crystal comes out as a metal with its U, which suits insulators: a U favours moments, and an order of charges or orbitals that would open a gap can be missed."]}, "run_times": {"this_property": ["r²SCAN+U+rVV10 single point, 5 runs (4 atoms, 3,610 k-points, spin-polarised): 30 to 85 s each on 16 vCPUs (AMD EPYC), summing to 3.7 min.", "r²SCAN+U+rVV10 single point (4 atoms, 361 k-points, spin-polarised, cell with vacuum): 2.0 min on 4 vCPUs (AMD EPYC).", "r²SCAN+U+rVV10 single point (4 atoms, 361 k-points, spin-polarised, cell with vacuum): 55 s on 16 vCPUs (AMD EPYC).", "r²SCAN+U+rVV10 relaxation in a fixed cell, 6 runs (4 atoms, 361 k-points, spin-polarised, cell with vacuum): from 25 s to 70 s (both of those: 5 steps) on 16 vCPUs, summing to 4.0 min.", "r²SCAN+U+rVV10 relaxation in a fixed cell, 5 runs (4 atoms, 361 k-points, spin-polarised, cell with vacuum): from 3.2 min (3 steps) to 5.7 min (4 steps) on 16 vCPUs (AMD EPYC), summing to 21 min.", "r²SCAN+U+rVV10 single point with band energies, 3 runs (4 atoms, 361 k-points, spin-polarised, cell with vacuum): from 17 s (bands at 25 k-points) to 27 s (bands at 410 k-points) on 16 vCPUs, summing to 70 s.", "Together these used 8.3 vCPU-hours."]}}